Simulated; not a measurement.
{"title": "Selective deposition: a molecule's loss from a full layer of PhSH [benzenethiol] on bare Ru(0001), by H₂O [water]", "notation": "A star marks what is bound to the surface. Where an atom or a bond is called the face's, it may be the layer's.", "scope": "Only a few sorts of loss were searched, and “the by-product” is whatever leaves the layer. The co-reactant has to react within the layer. Any that splits elsewhere on the metal and diffuses in is left out. No other isomer of what leaves was searched.", "series": [{"series": "Selective deposition: a molecule's loss from a layer of PhSH [benzenethiol] on each surface, by H₂O [water]", "what_changes": "the surface"}, {"series": "Selective deposition: a molecule's loss from a layer of each inhibitor on bare Ru(0001), by H₂O [water]", "what_changes": "the inhibitor"}, {"series": "Selective deposition: a molecule's loss from a layer of PhSH [benzenethiol] on bare Ru(0001), by each co-reactant", "what_changes": "the co-reactant"}], "method": {"slab": "The slab was cut from the bulk crystal, with 4 atomic layers. The lowest 2 are held at the bulk's places. Its pattern was then repeated in a wider cell. It carries a layer of C₆H₅S from PhSH, held by S–Ru and C–Ru bonds (PhSH → C₆H₅S* + ½ H₂), with 3 in the cell, or 1.9 per nm². Learned potentials proposed that packing, and it's full by our own criterion. For each sort of loss up to three molecules were tried, from the half that the potential finds better held (or the nearest pairs, for a disulfide), and the easiest is given. A weaker one may go sooner, and the last ones later. For this record DFT relaxed all but the 50 held atoms of the slab's 136 (Ru₁₀₀C₁₈H₁₅S₃), in a periodic cell of 13.49 by 13.49 Å at 120° (1.57 nm²) that is 25 Å high.", "dft": "Plane-wave PAW DFT, with a cutoff of 540 eV (around which the plane waves fade out), a 2×2 mesh of k-points shifted from Γ by 0.5 and 0.5 of a step, Gaussian smearing of 0.2 eV and a dipole correction. Each gas is one molecule in a box, at the same cutoff. Structures were converged on r²SCAN+rVV10's own forces, to 0.03 eV/Å unless a doubt says otherwise, by our optimiser, in which a learned potential only chooses the next point. Each energy is then a single point with a search for lower electronic states, magnetic ones included. The values in optB88-vdW, rev-vdW-DF2 and RPBE are such single points on r²SCAN+rVV10's structures, and not those methods' own minima or saddles. RPBE has no dispersion term, so can put a state that dispersion binds, as it does a large adsorbed molecule, far too high.", "search_for_poses": "The bound state is the lowest unreacted one that the searches for reactions met, so only places near the reacting sites were tried.", "search_for_reactions": "The sorts of reaction were chosen by rule, from the molecule's groups and the face's sites. Each was searched with the potential PET-MAD (PET-MAD-S 1.6, learned from r²SCAN without spin), with D3(BJ) added, from many docked starts at a few sites of each kind, by climbing from half-made bonds and by driving them. DFT followed the likeliest paths of the likeliest sorts, going by their tops and by how firmly their products are held. A product is its own path's, and a lower one may lie at another site. A saddle has a negative curvature in DFT, and was followed down on both sides. No barrier was searched for between the gas, the bound state and a path's own start. A lower path, or another reaction altogether, may exist.", "warnings": "The optimiser's points go through the program's interface for dynamics, which can warn of a trajectory's energy whenever the search jumps to an unrelated structure. A real change of electronic state at a given structure shows against its single point, and is then listed as a doubt.", "states": "All of these are r²SCAN+rVV10's, unless a key names another method. An atom's number is its place in the cell, and a bonded neighbour is any atom within about 1.3 times the sum of the covalent radii, which at a saddle can be a mere contact. Energies count from the surface before the step, with any arriving gas far away. An imaginary wavenumber is from DFT's curvature along a direction that the optimiser's model gave, so its size is a lower limit. Where a molecule has no bound empty level, its LUMO is a state of its box. The dipole is the whole cell's, and is positive where its positive end is on top. Lists of vibrations hold the other atoms still, and so can give a smaller imaginary one. Positions are those of the molecule and the atoms that hold it, with the vacuum along +z."}, "known_errors": ["This method's transition states missed our check against measurements: r²SCAN+rVV10 put 18 of 19, mostly of small molecules on silicon and metals, lower against the gas than experiments do, and was off by 0.38 eV on average (76% of their mean size, or 3.7 decades in a rate at 250 °C), and rev-vdW-DF2 by 0.30 eV (59%). A second check judged r²SCAN+rVV10's mean errors by pass marks that we fixed beforehand. Its measurements are mostly of small molecules, and its desorptions mostly of weakly bound ones, near 200 K. The 55 free-energy barriers to desorption from metals were 22% off, mostly too high, which passes, but is no better than guessing one value for all (rev-vdW-DF2 was 30% off, mostly too low, and misses). Without Au and Ag r²SCAN+rVV10's error is 32%, which would miss. The 31 on bare oxides and graphite were 18% off, which passes (rev-vdW-DF2 was 29% off, and misses). The 20 prefactors of desorption were 1.5 decades off, mostly too high, which only just passes, but is no better than guessing one value for all. The 16 free-energy barriers to a first reaction on metals were 26% off, mostly too low, which misses (rev-vdW-DF2 was 26% off, mostly too low, and misses). The 14 free-energy barriers to a layer's decomposition on metals were 51% off, mostly too high, which misses, and is no better than guessing one value for all (rev-vdW-DF2 was 50% off, and misses). The worst was four times too high, in a perfect layer that left its fragments no free site, and 3 more layers gave no value. The 10 chances that a precursor reacts at a collision were 4.2 decades off, too high in 8, which misses, and is no better than guessing one value for all (rev-vdW-DF2 was 4.0 decades off, too high in 8, and misses). About half of those references are our estimates from the dose that saturates a face, whereas the calculation is for its best site. The 12 chances that H₂ or CH₄ reacts at a collision with a metal were 1.6 decades off, too high in 12, which passes (rev-vdW-DF2 was 1.0 decades off, too high in 10, and passes). The 43 full layers' densities were 27% off, which misses. On metals the outcome was right for 42 of 43 molecules that react on heating, and 18 of 27 that leave whole, which misses. Another 5 of its slowest cases hadn't ended. No rate was checked for a precursor of Mo, Ru or Hf, on a native oxide, or for any precursor on a layer.", "Outside the rates, energies are electronic ones, extrapolated to no smearing, with no zero-point, thermal or entropy terms and no spin–orbit coupling. They hold for this slab and coverage, and the slab's size wasn't varied for this case.", "The layer is one small, perfect patch, and its neighbours' rearranging adds noise to every energy. A molecule beside a gap, a step or an earlier loss may go much sooner. One that has made further bonds to the face or to its neighbours, which this layer leaves out, may go much later.", "These are calculated steps on ideal slabs, and no forecast of whether or where a film grows, even where the methods agree. A rule that we built on such steps called 22 of 50 published cases of selective deposition rightly (44%), where always saying “no selectivity” gets 25."], "doubts": ["Some of these results are doubtful; see the notes after them."], "binding": {"value": {"quantity": "adsorption energy, which is negative where it binds. With its sign turned it's the barrier to desorption, if none lies in the way of adsorption", "eV": {"r²SCAN+rVV10": -0.39, "optB88-vdW": -0.36, "rev-vdW-DF2": -0.33, "RPBE": -0.04}, "agreement": "The slab's 3 methods with dispersion agree on the sign, and span 0.06 eV, or 15% of r²SCAN+rVV10's value. RPBE, without dispersion, has the same sign as r²SCAN+rVV10."}, "held_by": "1 hydrogen bond between its H and the face's S", "shortest_distances_Å": {"its H to the face's S": 2.34}, "states": {"the surface alone": {"bonded_neighbours_Å": {"S101": "C102 1.81, Ru88 2.39, Ru92 2.42, Ru93 2.82", "H122": "C117 1.09"}, "bader_charges_e": {"S101": -0.24, "H122": 0.03}, "work_function_eV": 3.79, "dipole_e_Å": 1.16}, "the free molecule": {"bonded_neighbours_Å": {"O137": "H138 0.96, H139 0.96", "H138": "O137 0.96"}, "bader_charges_e": {"O137": -1.13, "H138": 0.57}, "homo_lumo_gap_eV": {"r²SCAN+rVV10": 7.22}}, "the bound molecule": {"bonded_neighbours_Å": {"S101": "C102 1.81, Ru88 2.40, Ru92 2.41, Ru93 2.81", "H122": "C117 1.09", "O137": "H139 0.96, H138 0.97", "H138": "O137 0.97"}, "bader_charges_e": {"S101": -0.29, "H122": 0.08, "O137": -1.18, "H138": 0.58, "sum over the atoms from the gas": -0.03}, "work_function_eV": 3.68, "dipole_e_Å": 1.26}}, "vibrations": {"method": "r²SCAN+rVV10, harmonic, with imaginary wavenumbers written as negative", "moving_atoms": "H2O", "zero_point_energy_less_the_reactants_eV": 0.05, "wavenumbers_per_cm": [3855, 3625, 1625, 457, 205, 144, 120, 91, 78]}, "positions_Å": "Ru88 4.10 5.46 12.35; Ru92 5.41 7.74 12.35; Ru93 2.71 7.78 12.26; S101 4.37 6.82 14.31; C102 2.80 7.72 14.36; C117 3.76 2.07 14.50; H122 4.66 2.57 14.85; O137 5.41 4.30 16.17; H138 4.98 5.02 15.67; H139 5.69 4.72 16.99"}, "reactions": [{"sort": "the group's replacement by the co-reactant", "equation": "C₆H₅S* + H₂O → PhSH + OH*", "reacting_bonds": {"where_the_path's_search_began": "at a Ru atom bonded to nine Ru and one S, for the second molecule that was tried", "bonds_to_form": ["H138–S101"], "bonds_to_break": ["O137–H138"], "pairs_that_the_search_drew_together": ["O137–Ru88"], "bonds_free_to_break_or_stay": ["S101–Ru88", "S101–Ru92", "S101–Ru93", "C102–Ru93", "C103–Ru89", "C103–Ru93", "C103–Ru94", "C104–Ru94", "C105–Ru94", "C105–Ru98", "C106–Ru98", "C107–Ru93", "C107–Ru97"]}, "outcome": "One saddle was found on the path. The product has a lower form, which a learned potential found and DFT relaxed, and the way to it wasn't calculated.", "values": [{"quantity": "barrier, from the bound molecule to the highest saddle", "eV": {"r²SCAN+rVV10": 1.08, "optB88-vdW": 0.95, "rev-vdW-DF2": 1.04, "RPBE": 1.34}, "agreement": "The slab's 3 methods with dispersion span 0.13 eV, or 12% of r²SCAN+rVV10's value."}, {"quantity": "energy of the highest saddle, from the reactants apart", "eV": {"r²SCAN+rVV10": 0.69, "optB88-vdW": 0.59, "rev-vdW-DF2": 0.71, "RPBE": 1.31}, "agreement": "The slab's 3 methods with dispersion agree on the sign, and span 0.12 eV, or 17% of r²SCAN+rVV10's value. RPBE, without dispersion, has the same sign as r²SCAN+rVV10."}, {"quantity": "reaction energy with all the products on the surface, from the reactants apart", "eV": {"r²SCAN+rVV10": 0.67, "optB88-vdW": 0.58, "rev-vdW-DF2": 0.7, "RPBE": 1.32}, "agreement": "The slab's 3 methods with dispersion agree on the sign, and span 0.12 eV, or 18% of r²SCAN+rVV10's value. RPBE, without dispersion, has the same sign as r²SCAN+rVV10."}, {"quantity": "reaction energy with the by-product in the gas, from the reactants apart", "eV": {"r²SCAN+rVV10": 3.87, "optB88-vdW": 3.15, "rev-vdW-DF2": 3.53, "RPBE": 1.79}, "agreement": "The slab's 3 methods with dispersion agree on the sign, and span 0.72 eV, or 19% of r²SCAN+rVV10's value. RPBE, without dispersion, has the same sign as r²SCAN+rVV10."}, {"quantity": "the same, with the product in its settled form", "eV": {"r²SCAN+rVV10": 3.72, "optB88-vdW": 3.06, "rev-vdW-DF2": 3.42, "RPBE": 1.62}, "agreement": "The slab's 3 methods with dispersion agree on the sign, and span 0.66 eV, or 18% of r²SCAN+rVV10's value. RPBE, without dispersion, has the same sign as r²SCAN+rVV10."}, {"quantity": "desorption energy of the by-product, which includes the surface's relaxation afterwards, with no barrier searched for", "eV": {"r²SCAN+rVV10": 3.2, "optB88-vdW": 2.57, "rev-vdW-DF2": 2.83, "RPBE": 0.47}, "agreement": "The slab's 3 methods with dispersion agree on the sign, and span 0.63 eV, or 20% of r²SCAN+rVV10's value. RPBE, without dispersion, has the same sign as r²SCAN+rVV10."}], "states": [{"state": "the path's start", "is": "a minimum", "energy_eV": -0.2, "lengths_Å": {"H138–S101": 3.84, "O137–H138": 0.98, "O137–Ru88": 3.31, "S101–Ru88": 4.08, "S101–Ru92": 2.41, "S101–Ru93": 2.97, "C102–Ru93": 2.21, "C103–Ru89": 2.99, "C103–Ru93": 2.23, "C103–Ru94": 3.1, "C104–Ru94": 2.33, "C105–Ru94": 2.2, "C105–Ru98": 3.18, "C106–Ru98": 2.35, "C107–Ru93": 3.04, "C107–Ru97": 3.1}, "other_bonds_since_the_reactants": "Ru97–S101 and Ru98–C107 formed"}, {"state": "the saddle", "is": "a saddle", "energy_eV": 0.69, "lengths_Å": {"H138–S101": 1.38, "O137–H138": 1.86, "O137–Ru88": 2.11, "S101–Ru88": 3.5, "S101–Ru92": 2.38, "S101–Ru93": 3.1, "C102–Ru93": 2.13, "C103–Ru89": 2.8, "C103–Ru93": 2.29, "C103–Ru94": 2.93, "C104–Ru94": 2.23, "C105–Ru94": 2.35, "C105–Ru98": 2.81, "C106–Ru98": 2.17, "C107–Ru93": 2.74, "C107–Ru97": 2.64}, "angles_deg": {"O137–H138–S101": 146, "Ru88–S101–H138": 53, "Ru92–S101–H138": 98, "Ru93–S101–H138": 92}, "imaginary_wavenumber_per_cm": 110, "bonded_neighbours_Å": {"Ru88": "O137 2.11, 9 Ru at 2.54 to 2.75", "Ru89": "9 Ru at 2.54 to 2.75", "Ru92": "S101 2.38, 9 Ru at 2.61 to 2.75", "Ru93": "C102 2.13, C103 2.29, 9 Ru at 2.59 to 2.76", "Ru94": "C104 2.23, C105 2.35, 9 Ru at 2.65 to 2.73", "Ru97": "9 Ru at 2.54 to 2.75", "Ru98": "C106 2.17, C107 2.42, 9 Ru at 2.62 to 2.76", "S101": "H138 1.38, C102 1.81, Ru92 2.38", "C102": "C103 1.43, C107 1.45, S101 1.81, Ru93 2.13", "C103": "H108 1.09, C102 1.43, C104 1.46, Ru93 2.29", "C104": "H109 1.08, C105 1.42, C103 1.46, Ru94 2.23", "C105": "H110 1.09, C104 1.42, C106 1.45, Ru94 2.35", "C106": "H111 1.08, C107 1.44, C105 1.45, Ru98 2.17", "C107": "H112 1.09, C106 1.44, C102 1.45, Ru98 2.42", "O137": "H139 0.96, Ru88 2.11", "H138": "S101 1.38"}, "bader_charges_e": {"Ru88": 0.21, "Ru89": 0.01, "Ru92": 0.05, "Ru93": 0.13, "Ru94": 0.09, "Ru97": 0.04, "Ru98": 0.11, "S101": 0.0, "C102": -0.22, "C103": -0.11, "C104": -0.1, "C105": -0.1, "C106": -0.1, "C107": -0.13, "O137": -1.14, "H138": 0.14}, "work_function_eV": 3.72, "dipole_e_Å": 1.21}, {"state": "the path's end", "is": "a minimum", "energy_eV": 0.67, "lengths_Å": {"H138–S101": 1.36, "O137–H138": 2.3, "O137–Ru88": 2.15, "S101–Ru88": 3.5, "S101–Ru92": 2.36, "S101–Ru93": 3.08, "C102–Ru93": 2.13, "C103–Ru89": 2.8, "C103–Ru93": 2.29, "C103–Ru94": 2.93, "C104–Ru94": 2.22, "C105–Ru94": 2.35, "C105–Ru98": 2.81, "C106–Ru98": 2.17, "C107–Ru93": 2.75, "C107–Ru97": 2.65}, "bonded_neighbours_Å": {"Ru88": "O137 2.15, 9 Ru at 2.54 to 2.75", "Ru89": "9 Ru at 2.54 to 2.75", "Ru92": "S101 2.36, 9 Ru at 2.61 to 2.75", "Ru93": "C102 2.13, C103 2.29, 9 Ru at 2.59 to 2.76", "Ru94": "C104 2.22, C105 2.35, 9 Ru at 2.65 to 2.73", "Ru97": "9 Ru at 2.54 to 2.75", "Ru98": "C106 2.17, C107 2.42, 9 Ru at 2.61 to 2.76", "S101": "H138 1.36, C102 1.81, Ru92 2.36", "C102": "C103 1.43, C107 1.45, S101 1.81, Ru93 2.13", "C103": "H108 1.09, C102 1.43, C104 1.46, Ru93 2.29", "C104": "H109 1.08, C105 1.42, C103 1.46, Ru94 2.22", "C105": "H110 1.09, C104 1.42, C106 1.45, Ru94 2.35", "C106": "H111 1.08, C107 1.44, C105 1.45, Ru98 2.17", "C107": "H112 1.09, C106 1.44, C102 1.45, Ru98 2.42", "O137": "H139 0.96, Ru88 2.15, Ru83 2.27", "H138": "S101 1.36"}, "bader_charges_e": {"Ru88": 0.18, "Ru89": 0.01, "Ru92": 0.04, "Ru93": 0.13, "Ru94": 0.09, "Ru97": 0.04, "Ru98": 0.11, "S101": 0.07, "C102": -0.23, "C103": -0.11, "C104": -0.1, "C105": -0.11, "C106": -0.1, "C107": -0.13, "O137": -1.14, "H138": 0.03}, "work_function_eV": 3.69, "dipole_e_Å": 1.25, "other_bonds_since_the_reactants": "Ru83–O137 formed"}, {"state": "the surface after the step", "is": "a minimum", "lengths_Å": {"O137–Ru88": 2.15}, "bonded_neighbours_Å": {"Ru88": "O137 2.15, 9 Ru at 2.58 to 2.74", "Ru89": "9 Ru at 2.56 to 2.74", "Ru92": "9 Ru at 2.56 to 2.74", "Ru93": "9 Ru at 2.57 to 2.72", "Ru94": "9 Ru at 2.56 to 2.73", "Ru97": "9 Ru at 2.55 to 2.69", "Ru98": "9 Ru at 2.57 to 2.71", "O137": "H139 0.96, Ru88 2.15, Ru83 2.18"}, "bader_charges_e": {"Ru88": 0.15, "Ru89": -0.07, "Ru92": -0.04, "Ru93": -0.07, "Ru94": -0.06, "Ru97": -0.04, "Ru98": -0.07, "O137": -1.14}, "work_function_eV": 4.1, "dipole_e_Å": 0.91, "other_bonds_since_the_reactants": "Ru83–O137 formed"}, {"state": "the leaving gas", "is": "a molecule of C₆H₆S", "lengths_Å": {"H138–S101": 1.34}, "bonded_neighbours_Å": {"S101": "H138 1.34, C102 1.76", "C102": "C103 1.39, C107 1.40, S101 1.76", "C103": "H108 1.08, C104 1.39, C102 1.39", "C104": "H109 1.08, C103 1.39, C105 1.39", "C105": "H110 1.08, C104 1.39, C106 1.39", "C106": "H111 1.08, C107 1.39, C105 1.39", "C107": "H112 1.08, C106 1.39, C102 1.40", "H138": "S101 1.34"}, "bader_charges_e": {"S101": 0.1, "C102": -0.15, "C103": 0.01, "C104": -0.01, "C105": -0.01, "C106": 0.0, "C107": 0.0, "H138": -0.04}, "homo_lumo_gap_eV": {"r²SCAN+rVV10": 4.36}}, {"state": "the settled product", "bonded_neighbours_Å": {"Ru88": "O137 2.11, 9 Ru at 2.56 to 2.74", "Ru89": "9 Ru at 2.55 to 2.73", "Ru92": "9 Ru at 2.54 to 2.73", "Ru93": "9 Ru at 2.56 to 2.70", "Ru94": "9 Ru at 2.56 to 2.72", "Ru97": "9 Ru at 2.55 to 2.69", "Ru98": "9 Ru at 2.57 to 2.69", "O137": "H139 0.97, Ru88 2.11, Ru87 2.22"}, "bader_charges_e": {"Ru88": 0.18, "Ru89": -0.06, "Ru92": -0.05, "Ru93": -0.07, "Ru94": -0.07, "Ru97": -0.04, "Ru98": -0.07, "O137": -1.11}, "work_function_eV": 4.07, "dipole_e_Å": 0.93}], "vibrations_at_its_top": {"method": "r²SCAN+rVV10, harmonic, with imaginary wavenumbers written as negative", "moving_atoms": "C6H7OS", "zero_point_energy_less_the_reactants_eV": 0.01, "wavenumbers_per_cm": [3763, 3152, 3142, 3129, 3108, 3066, 2246, 1442, 1414, 1390, 1357, 1348, 1264, 1138, 1115, 1011, 998, 967, 938, 896, 863, 820, 814, 764, 739, 646, 631, 616, 613, 561, 502, 490, 460, 384, 371, 321, 288, 286, 271, 235, 188, 111, 96, 85, -89]}, "positions_Å": {"the saddle": "Ru88 4.09 5.38 12.29; Ru89 1.34 5.43 12.29; Ru92 5.39 7.78 12.35; Ru93 2.70 7.74 12.33; Ru94 -0.01 7.79 12.42; Ru97 4.03 10.15 12.29; Ru98 1.36 10.14 12.37; S101 4.76 7.88 14.65; C102 2.99 8.16 14.40; C103 2.02 7.10 14.42; C104 0.60 7.42 14.53; C105 0.18 8.78 14.53; C106 1.15 9.86 14.52; C107 2.55 9.54 14.39; H108 2.34 6.11 14.73; H109 -0.05 6.68 14.97; H110 -0.81 9.01 14.91; H111 0.88 10.80 14.98; H112 3.27 10.29 14.71; O137 4.87 4.81 14.16; H138 4.68 6.52 14.88; H139 4.24 4.22 14.57", "the surface after the step": "Ru83 5.39 3.16 12.30; Ru88 4.08 5.43 12.33; Ru89 1.34 5.46 12.30; Ru92 5.38 7.80 12.30; Ru93 2.70 7.78 12.31; Ru94 0.02 7.78 12.31; Ru97 4.00 10.10 12.30; Ru98 1.34 10.12 12.31; O137 5.14 4.53 13.97; H139 4.50 4.32 14.67"}}], "notes_on_the_results": {"doubts": ["The layer is crowded, in that its weakest molecule gains 0.4 eV less than a lone one in r²SCAN+rVV10. Any one molecule's loss can relieve that, so a fast loss may only thin the layer."]}, "run_times": ["r²SCAN+rVV10 relaxation, with the learned potential PET-MAD choosing the steps, 10 runs (126 to 139 atoms): 281 to 2,007 s each on 16 vCPUs (AMD EPYC, Intel Xeon).", "r²SCAN+rVV10 single point, with a search for lower electronic states, 16 runs (126 to 139 atoms): 1,463 to 4,959 s each on 16 vCPUs (AMD EPYC, Intel Xeon).", "r²SCAN+rVV10 relaxation of a molecule in the DFT code, with the learned potential PET-MAD choosing the steps, 3 runs (3 to 13 atoms): 14 to 314 s each on 8 vCPUs (AMD EPYC, Intel Xeon).", "r²SCAN+rVV10 single point of a molecule in the DFT code, with a search for lower electronic states, 3 runs (3 to 13 atoms): 15 to 279 s each on 8 vCPUs (AMD EPYC, Intel Xeon).", "search for the step's paths with the learned potential PET-MAD and D3(BJ) (139 atoms): 6,244 s on 32 vCPUs (AMD EPYC).", "r²SCAN+rVV10 search for saddles and their ends in the DFT code, with the learned potential PET-MAD choosing the steps, 2 runs (139 atoms): 1,255 to 4,442 s each on 16 vCPUs (AMD EPYC).", "anneals by molecular dynamics, and relaxations with a learned potential, and not DFT, 2 runs (126 atoms): 27 to 81 s each on one shared H100.", "rev-vdW-DF2 single point, with a search for lower electronic states, 3 runs (126 to 136 atoms): 1,736 to 1,876 s each on 16 vCPUs (Intel Xeon).", "optB88-vdW single point, with a search for lower electronic states, 3 runs (126 to 136 atoms): 611 to 2,103 s each on 16 vCPUs (AMD EPYC, Intel Xeon).", "RPBE single point, with a search for lower electronic states, 3 runs (126 to 136 atoms): 599 to 2,172 s each on 16 vCPUs (AMD EPYC, Intel Xeon).", "rev-vdW-DF2 single point of a molecule in the DFT code, with a search for lower electronic states, 3 runs (3 to 13 atoms): 9 to 89 s each on 8 vCPUs (AMD EPYC, Intel Xeon).", "optB88-vdW single point of a molecule in the DFT code, with a search for lower electronic states, 3 runs (3 to 13 atoms): 16 to 86 s each on 8 vCPUs (AMD EPYC, Intel Xeon).", "RPBE single point of a molecule in the DFT code, with a search for lower electronic states, 3 runs (3 to 13 atoms): 6 to 60 s each on 8 vCPUs (AMD EPYC, Intel Xeon).", "rev-vdW-DF2 single points on 4 structures in the DFT code, with a search for lower electronic states, 2 runs (139 atoms): 3,810 to 8,603 s each on 16 vCPUs (Intel Xeon).", "optB88-vdW single points on 4 structures in the DFT code, with a search for lower electronic states, 2 runs (139 atoms): 2,860 to 3,447 s each on 16 vCPUs (AMD EPYC).", "RPBE single points on 4 structures in the DFT code, with a search for lower electronic states, 2 runs (139 atoms): 6,368 to 8,085 s each on 16 vCPUs (Intel Xeon).", "r²SCAN+rVV10 force constants by finite differences in the DFT code, 7 runs (126 to 139 atoms): 731 to 8,998 s each on 16 vCPUs (AMD EPYC, Intel Xeon).", "r²SCAN+rVV10 force constants by finite differences in the DFT code, 2 runs (3 to 13 atoms): 57 to 915 s each on 8 vCPUs (AMD EPYC, Intel Xeon)."]}